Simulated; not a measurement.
{"formula": "EuGa2Se4", "space_group": "Cccm", "property": "magnetic ground state among collinear orders", "method": {"name": "r²SCAN+rVV10", "program": "dft", "known_error": "On compounds whose moments are Eu's in our tests, it told rightly whether a magnet has a net moment or is an antiferromagnet in 40 of 65, gave a net moment to 25 of the 51 antiferromagnets, and gave moments to all 6 that have no magnetic order. Its competing phases and elements may have used one too. Put on one zero, their energies agreed within 0.13 meV per atom in nine of ten, but about one magnetic run in fifty ended in another state."}, "notes": ["The moments are spins alone, and a site's is that within a sphere whose radius is about 0.4 of its atom's shortest bond.", "A real form can lie above another if it is made at high pressure or temperature. DFT can also misrank two forms, as r²SCAN puts rutile above anatase, and hcp Co above bcc.", "r²SCAN can make the volume of a compound of divalent Eu 5% too small.", "r²SCAN puts europium's filled 4f states too high, so the real gap may be much wider than r²SCAN's."], "caution": "Some of these results are doubtful; see the notes after them.", "values": {"magnetic_order": "antiferromagnetic", "kind_of_order_is_decided_in_this_method": false, "net_moment_μB_per_formula_unit": 0.0, "site_moments_μB": {"Eu": [6.9, -6.9]}, "list_of_orders": [{"order": "the ground state's order (spins opposed in all of the Eu–Eu pairs at 5.39 Å and all at 6.21 Å)", "energy_meV_per_magnetic_atom": -0.3}, {"order": "spins opposed in all of the Eu–Eu pairs at 5.39 Å and half at 6.21 Å", "energy_meV_per_magnetic_atom": -0.3}, {"order": "spins opposed in half of the Eu–Eu pairs at 5.39 Å and all at 6.21 Å", "energy_meV_per_magnetic_atom": -0.1}, {"order": "spins opposed in all of the Eu–Eu pairs at 5.39 Å and none at 6.21 Å", "energy_meV_per_magnetic_atom": 0.0}, {"order": "parallel spins", "energy_meV_per_magnetic_atom": 0}]}, "structure": {"cell": {"a": 6.267, "b": 10.717, "c": 10.775}, "sites": [["Eu", "4a", 0, 0, 0.25], ["Ga", "8l", 0.0014, 0.2615, 0], ["Se", "8k", 0.25, 0.25, 0.1717], ["Se", "8l", 0.2337, 0.9213, 0]], "relaxed_in": "r²SCAN+rVV10", "starting_structure": "a calculated one from the Materials Project"}, "ground_state": {"method": "r²SCAN+rVV10", "program": "dft", "energy_above_hull_meV_per_atom": 7}, "notes_on_the_results": {"notes": ["By their coarse meshes of k-points, the list's energies can be several meV off.", "The lowest orders that were compared lie within 1 meV per magnetic atom of each other, so in this method the crystal would order only below about 10 K, if at all, unless other pairs of spins couple more strongly.", "The crystal lies 7 meV per atom above another structure of this formula, a measured one (COD 1537039) in space group Fddd.", "The magnetic order is undecided, since the lowest states are too close to rank with confidence. One of them has a net moment of 7.0 μB per formula unit, and the values are for another. Spins are opposed in all of the Eu–Eu pairs at 5.39 Å and in all at 6.21 Å. The spins form alternating (011) layers, 3.8 Å apart. The pairs that Se bridges at over 140° are Eu–Se–Eu at 6.21 Å (150°), all opposed.", "This is the lowest state found from nine collinear starts. The list's distances and energies, per Eu, are from rougher runs with fewer k-points, on the structure relaxed from parallel spins. With the full k-points, and relaxed only where that promised a gain, this state lies 0.3 meV per Eu below parallel spins. Relaxing this order promised next to no gain, so its structure is the one to which the parallel start relaxed. The list leaves out further states, from 0.0 up."]}}